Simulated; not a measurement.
{"formula": "VSi2", "space_group": "P6_422", "property": "sound speeds, the Debye temperature, and rough estimates of the thermal conductivity", "method": {"name": "Christoffel's equation for sound, starting from the crystal as relaxed in PBE+D3", "program": "dft", "run_in": "PBE+D3", "by_quantity": ["Debye temperature, longitudinal speed of sound, transverse speed of sound: PBE+D3, from the elastic constants"], "in_general": "The elastic constants, from strained cells in the ground state's own method, give the speeds and the Debye temperature. Cahill's model gives the conductivity of a glass, and Slack's formula a rough one for the crystal, with no scattering calculated and the anharmonicity guessed from Poisson's ratio. In our test on 51 measured crystals, with r²SCAN's elastic constants, Slack's was typically off by a factor of 2.6, either way. The ground state's own program gives the stresses. Our own scripts fit the elastic constants to them, and apply the published formulas."}, "values": {"longitudinal_sound_speed_of_a_polycrystal_in_km/s": 9.2, "shear_sound_speed_of_a_polycrystal_in_km/s": 5.8, "Debye_mean_of_the_sound_speeds_in_km/s": 6.37, "highest_sound_speed_in_any_direction_in_km/s": 9.95, "lowest_sound_speed_in_any_direction_in_km/s": 5.43, "acoustic_impedance_of_a_polycrystal_in_MRayl": 44.5, "Debye_temperature_from_the_elastic_constants_in_K": 823, "least_lattice_thermal_conductivity_at_300_K_by_Cahill's_model_in_W/(m_K)": 1.51, "lattice_thermal_conductivity_at_300_K_by_Slack's_formula_in_W/(m_K)": null}, "structure": {"cell": {"a": 4.498, "c": 6.292}, "sites": [["V", "3c", 0.5, 0, 0], ["Si", "6i", 0.1631, 0.3262, 0]], "relaxed_in": "PBE+D3", "starting_structure": "a measured one from the Crystallography Open Database"}, "notes_on_the_results": {"notes": ["Sound, from the elastic constants by the DFT code's PBE+D3: in a polycrystal 9.20 km/s lengthwise and 5.80 in shear, from a bulk modulus of 193 GPa, a shear modulus of 163 GPa and a density of 4.84 g/cm³. Its acoustic impedance is 44.5 MRayl.", "The three waves' speeds in km/s are 9.19, 6.01 and 5.43 along a; 9.95, 5.43 and 5.43 along c. Over all directions they range from 5.43 to 9.95.", "Debye temperature: 823 K, from a mean speed of 6.37 km/s, which is over the single crystal's directions and weights the slowest waves most.", "Cahill's model gives 1.51 W/(m K) at 300 K for the conductivity that its lattice would have as a glass, which is roughly the least that it could have.", "In PBE+D3 it is a metal, whose electrons carry and scatter heat, so Slack's estimate is left out."]}, "run_times": {"this_calculation": ["PBE+D3 relaxation in a fixed cell for the elastic constants, 4 runs (9 atoms, 2,475 k-points): from 7 s (3 steps) to 53 s (5 steps) on 16 vCPUs (AMD EPYC), summing to 1.7 min."]}}